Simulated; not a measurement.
{"formula": "Ni3Cu", "space_group": "R-3m", "property": "magnetocrystalline anisotropy and orbital moments", "method": {"name": "r²SCAN with spin–orbit coupling, in the projected form, by second variation, summed by tetrahedra, without the spins' canting", "program": "dft", "known_error": "On 20 ferromagnetic metals in our tests, given their measured structures and orders, it had the measured easy direction for 16 and the anisotropy constant within a factor of two for 10, but another order can reverse its sign. r²SCAN has no unique form for spins that can tilt. On 60 random magnets with small cells, in the DFT code but with smearing, older PAW data and coarser k-meshes, the spin–orbit part in its multicollinear form, which we trust less, differed from the projected form's by a median of 21%, and had the other sign for 6."}, "notes": ["The anisotropy field is 2K/M, the magnetic hardness is √(K/μ₀M²), and the bound on the energy product is for a coercivity as large as that field.", "The anisotropy is for 0 K, and includes the dipolar energy. We haven't tested the orbital moments against measurements.", "The remaining notes are on the crystal's structure and ground state.", "r²SCAN can give a metal moments that are too large, or that the real one lacks, and can choose the wrong order."], "values": {"anisotropy_constant_MJ_per_m3": 0.57, "anisotropy_energy_meV_per_magnetic_atom": 0.051, "easy_axis": "c", "direction_is_clear_of_the_k_point_error": true, "anisotropy_field_T": 3.6, "magnetic_hardness_parameter": 2.1, "bound_on_the_energy_product_kJ_per_m3": 32, "spin_magnetisation_T": 0.4, "orbital_moments_μB": {"spins along c": {"Ni": 0.047}, "spins along a": {"Ni": 0.047}}}, "structure": {"cell": {"a": 7.865, "c": 2.408}, "sites": [["Ni", "9d", 0.5, 0, 0.5], ["Cu", "3b", 0, 0, 0.5]], "relaxed_in": "r²SCAN", "starting_structure": "a calculated one from the Alexandria database"}, "ground_state": {"method": "r²SCAN", "program": "dft", "energy_above_hull_meV_per_atom": 123, "magnetic_order": "ferromagnetic"}, "notes_on_the_results": {"notes": ["Spin–orbit coupling is added to the collinear state by second variation. In r²SCAN the spin moments within atomic spheres are Ni 0.55 μB.", "The easy axis is c. Spins at right angles to it, along a, cost 0.051 meV per magnetic atom more, so K = 0.57 MJ/m³, to within about 0.06 from the k-points and how they are summed.", "In meV per magnetic atom, the energy along a less that along c is made of +0.052 from spin–orbit coupling in second variation with smearing, −0.002 from removing the smearing and +0.001 from the dipolar fields between the atoms (without a sample's shape). Half the change in each element's spin–orbit energy is Ni +0.053, Cu −0.001. That splits what two elements cause together equally between them, and would add up to the first part if second order were exact.", "Orbital moments are means over a site's atoms, projected on orthogonalised (Löwdin) atomic orbitals, in second variation, and positive where parallel to the atom's spin.", "The dipolar part is summed over the spin density of the run without spin–orbit coupling. It leaves out each atom's field on itself, taking an atom to be all the points that lie nearest to it.", "In its projected form, r²SCAN sees the spin density only along the direction that is being tested, so a tilt of the spins away from that direction has no exchange field. Symmetry lets the spins cant when they lie along some of these directions. The projected form leaves out the energy of that canting, which can exceed the whole anisotropy, and reverse its sign.", "The finest k-mesh has 8,192 points. The directions' energies are summed on it by tetrahedra, which have no smearing but converge more slowly with the k-mesh. The density, the spin and orbital moments and the elements' shares have a Gaussian smearing of 0.1 eV. The PAW data and the cutoff, of 528 eV, are the defaults of the DFT code.", "The remaining notes are on the crystal's structure and ground state.", "The search of magnetic orders also led to another form, with space group C2/m and 10.78 Å³ per atom, which is 9 meV per atom lower.", "Another structure of this formula, one from Alexandria in space group R-3m too but with its atoms arranged differently, lies 98 meV per atom below the crystal."]}, "run_times": {"this_property": ["r²SCAN single point (4 atoms, 1,024 k-points, spin-polarised): 10 s on 4 vCPUs (Intel Xeon).", "NumPy and SciPy, dipolar sum over the spin density: 1 s on 4 vCPUs (Intel Xeon).", "r²SCAN single point with force-theorem magnetic anisotropy, continued from the converged state (4 atoms, 1,024 k-points, 8,192-point k-mesh for the non-self-consistent bands, spin-polarised): 70 s on 4 vCPUs (Intel Xeon).", "Together these used 5.4 vCPU-minutes."]}}